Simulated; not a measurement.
{"step": "Ni(tmeda)(C2H5)Cl* → Ni(tmeda)(C2H4)Cl* + H*", "abbreviations": {"tmeda": "tetramethylethylenediamine, C6H16N2"}, "face": "Ni(111)", "about": "Part of a network of reactions for the thermal atomic layer deposition of Ni on itself. The slab was cut from the crystal at rev-vdW-DF2's lattice (a = 3.497 Å), and is 6.1 Å thick, with its lowest 50% of atoms held. It's a magnet in rev-vdW-DF2, with up to 0.7 μB on an atom, and the learned potentials that proposed its structures take no spin. In rev-vdW-DF2's tests of this slab with Cl, CO and an adatom, a finer k-mesh than the energies' moved an energy of adsorption by up to 0.01 eV (0.8%), a wider cell (where the site was the same) by 0.007 eV (0.4%), and more held layers by 0.01 eV (0.6%), where the percentages are of those energies' mean size. r²SCAN+rVV10 makes the clean slab a stronger magnet than rev-vdW-DF2 does (0.81 μB an atom against 0.65), and can stand apart on it: counted from CH₄ and H₂, it puts a C atom 0.48 eV higher, against at most 0.13 on the pure metals without spin.", "method": "Plane-wave PAW DFT in our DFT code. rev-vdW-DF2 made the structures and vibrations, from starts that learned potentials proposed, and r²SCAN+rVV10, optB88-vdW and RPBE are single points on those structures. optB88-vdW is close kin to rev-vdW-DF2, so their agreement shows little, and RPBE has no dispersion, so it binds large fragments too weakly. A star marks what is adsorbed. Each fragment is alone in its cell on a clean face, where a film that grows is crowded and rough. Energies are electronic, with no zero-point energy unless they say so. The slab is Ni100, with its lowest 50 atoms held, in a cell of 1.32 nm² by 25 Å, with a dipole correction. Its k-mesh is 2×2 shifted for structures and 2×2 shifted for energies, which are extrapolated from a Gaussian smearing of 0.2 eV. Each energy had a search for lower electronic states. rev-vdW-DF2's also tested for a magnet, and the other methods have spin only where it found one. Wavenumbers are with the slab held still, so by the reduced mass the stretch of a bond to one of its atoms is too low, by up to about half where that atom is much the lighter. Reactants and products are each at their lowest found, and apart, from runs that aren't among those timed here. Atoms count as bonded within 1.22 times the sum of their covalent radii plus 0.1 Å, and hollows of different stacking aren't told apart.", "search": "The learned potential PET-MAD began 18 scans and 40 guesses with the bonds half made, and refined the lowest, which it also tried at 24 other places. Another learned potential climbed from 32 copies of the lowest tops. A second search began from a low pose of Ni(tmeda)(C2H5)Cl* that DFT had relaxed. DFT tried 5 of the lowest paths, and a lower one may exist. Moves between sites and conformers are taken to be faster than the step. One calculator jumped between all these structures, which is the likely cause of any warning on its trajectory's energy.", "known_errors": ["Against 15 barriers of small molecules on Ru, Rh, Ir and NiAl, derived from measurements (three are those of functionals that match molecular beams, one of them RPBE), the mean absolute error was 0.41 eV (46% of the mean size) in rev-vdW-DF2, 0.50 (55%) in r²SCAN+rVV10, 0.35 (39%) in optB88-vdW and 0.16 (18%) in RPBE. On average rev-vdW-DF2 put the 7 from the gas 0.56 eV (77%) too low, the 5 splittings on the surface 0.29 eV (31%) too low and the 3 recombinations 0.28 eV (22%) too high. In rev-vdW-DF2, 29 differences between them of over 0.2 eV (0.87 on average) were 58% off, and 86% had the right sign. So rev-vdW-DF2 missed our pass mark (0.2 eV and 25%, with differences under 50% off and 85% right in sign). RPBE met it. Trends between faces are barely tested. No measured case had a halogen, a precursor or a large ligand, or was on Mo or a silicide.", "In all 26 whole reactions that were checked against tabulated enthalpies (of metal halides, carbonyls and RuO₄), all four methods put the way from the gaseous precursor to the film too far uphill, by a mean 1.6 to 1.9 eV a molecule (47% to 57% of the mean size). Their spread doesn't show this error, and how it's shared among the steps is unknown.", "A random 162 steps were searched again on PET-MAD alone, about three times as hard and from another seed. In rev-vdW-DF2 its top was over 0.1 eV lower (about 14% of a typical barrier) in 24, and that much higher in 11. Only 10 of the lower ones were converged saddles that lead to the products, and those were at most 0.5 eV lower.", "As a test of the program alone, VASP made r²SCAN+rVV10 single points on the same structures for 1099 steps of smaller fragments without spin. Its barriers differed from our DFT code's by a mean 0.004 eV (0.6% of their mean size), and by at most 0.03."], "outcome": "The top is a saddle that was converged on DFT's forces, with a negative curvature along its mode. DFT relaxations from its two sides gave the structures before and after it. Those could stop at 0.05 eV/Å, so either may be a shelf and no true minimum.", "top_above_the_reactants_eV": {"rev-vdW-DF2": 0.57, "r²SCAN+rVV10": 0.62, "optB88-vdW": 0.67, "RPBE": 0.76, "range": "0.19 eV, 29% of their mean size (0.10 eV without RPBE)"}, "reaction_energy_eV": {"rev-vdW-DF2": -0.43, "r²SCAN+rVV10": -0.53, "optB88-vdW": -0.28, "RPBE": -0.1, "range": "0.43 eV, 128% of their mean size (0.25 eV without RPBE)", "signs": "agree"}, "rates": {"about": "By transition-state theory, at kT/h over the highest in free energy of the top and the two sides, with no tunnelling, diffusion or count of equivalent paths. Where two fragments meet, a constant is per site, and is to be multiplied by both coverages. The adsorbate's atoms vibrate harmonically on a rigid slab, with imaginary modes and those under 50 cm⁻¹ raised to that, which understates the entropy of what is loosely bound.", "°C": [200, 300, 400], "forward": {"rev-vdW-DF2_zero_point_change_to_the_top_eV": -0.16, "rev-vdW-DF2_prefactor_over_the_top_at_300_°C_per_s": "3.2e+12", "log10_rate_constant_per_s": {"rev-vdW-DF2": [8.1, 8.9, 9.5], "r²SCAN+rVV10": [7.5, 8.4, 9.1], "optB88-vdW": [7.1, 8.1, 8.8], "RPBE": [6.1, 7.2, 8.1], "range": [2.0, 1.7, 1.4], "range_without_RPBE": [1.0, 0.8, 0.7]}}, "backward": {"rev-vdW-DF2_zero_point_change_to_the_top_eV": -0.02, "rev-vdW-DF2_prefactor_over_the_top_at_300_°C_per_s": "4.0e+13", "log10_rate_constant_per_s": {"rev-vdW-DF2": [3.0, 5.0, 6.3], "r²SCAN+rVV10": [1.5, 3.7, 5.2], "optB88-vdW": [3.6, 5.5, 6.7], "RPBE": [4.5, 6.2, 7.4], "range": [3.0, 2.5, 2.2], "range_without_RPBE": [2.1, 1.8, 1.5]}}}, "in_rev-vdW-DF2": {"apart": {"Ni(tmeda)(C2H5)Cl*": "Ni to 3 Ni; C to 1 Ni; N to 1 Ni; Cl to 1 Ni", "Ni(tmeda)(C2H4)Cl*": "Ni to 3 Ni; C to 1 Ni; C to 3 Ni; N to 1 Ni; Cl to 1 Ni", "H*": "H to 3 Ni"}, "along_the_path": {"before": {"eV_against_the_top_on_the_structures_mesh": -0.59, "parting_C5–H6_Å": 1.1, "bonded": "Ni to 3 Ni; C to 1 Ni; H to 1 Ni; N to 1 Ni; Cl to 1 Ni"}, "top": {"eV_against_the_top_on_the_structures_mesh": 0.0, "parting_C5–H6_Å": 1.5, "bonded": "Ni to 3 Ni; C to 1 Ni (×2); H to 1 Ni; N to 1 Ni; Cl to 1 Ni"}, "after": {"eV_against_the_top_on_the_structures_mesh": -0.42, "parting_C5–H6_Å": 2.39, "bonded": "Ni to 3 Ni; C to 1 Ni (×2); H to 3 Ni; N to 1 Ni; Cl to 1 Ni"}}, "at_the_top": {"bonds_to_the_slab_Å": {"Ni1–Ni(s)": [2.32, 2.39, 2.5], "C2–Ni(s)": [2.08], "C5–Ni(s)": [2.11], "H6–Ni(s)": [1.58], "N13–Ni(s)": [2.24], "Cl33–Ni(s)": [2.27]}, "own_bonds_Å": {"Ni1–C2": 2.07, "Ni1–H4": 1.76, "C2–H4": 1.15, "C2–C5": 1.5, "C9–N13": 1.48, "N13–C14": 1.48, "N13–C18": 1.49, "C18–C21": 1.52, "Ni1–N24": 2.28, "C21–N24": 1.48, "N24–C25": 1.47, "N24–C29": 1.48, "Ni1–Cl33": 2.27}, "bader_charge_e": -0.33, "bader_charges_e": {"Ni1": 0.43, "C2": -0.23, "C5": -0.13, "C9": 0.28, "N13": -0.91, "C14": 0.28, "C18": 0.29, "C21": 0.29, "N24": -0.93, "C25": 0.31, "C29": 0.28, "Cl33": -0.53}, "work_function_eV": {"clean": 5.34, "with_it": 3.67}, "d_band_centre_of_the_bonded_atoms_when_clean_eV": -1.46, "moment_of_the_cell_μB": {"clean": 64.57, "with_it": 63.81}, "largest_move_of_a_slab_atom_Å": 0.28, "wavenumbers_cm-1": "865i 53 67 74 78 93 108 115 119 126 132 162 171 178 199 203 209 225 229 250 268 290 300 320 329 339 360 379 409 440 450 476 493 530 543 749 753 804 837 944 966 987 1001 1002 1012 1027 1044 1075 1077 1079 1109 1141 1154 1156 1167 1182 1214 1226 1252 1282 1312 1327 1363 1372 1377 1380 1384 1403 1411 1414 1422 1424 1428 1434 1442 1445 1447 1457 1591 2468 2697 2853 2864 2870 2874 2889 2929 2933 2935 2952 2974 2978 2984 2997 2999 2999 3009 3025 3032", "structure_Å": "Ni1 0.00 0.00 1.91; C2 -0.78 -1.89 2.23; H3 -0.15 -2.75 2.52; H4 -0.68 -1.13 3.08; C5 -2.24 -2.22 2.19; H6 -2.73 -3.16 1.14; H7 -2.50 -3.08 2.84; H8 -2.91 -1.38 2.42; C9 4.50 -3.41 2.97; H10 3.50 -3.65 2.59; H11 5.20 -4.15 2.57; H12 4.51 -3.46 4.08; N13 4.92 -2.06 2.51; C14 6.33 -1.86 2.92; H15 6.66 -0.86 2.62; H16 6.96 -2.61 2.41; H17 6.44 -1.98 4.01; C18 4.12 -1.01 3.21; H19 4.50 -0.05 2.85; H20 4.33 -1.08 4.30; C21 2.63 -1.13 2.92; H22 2.54 -1.19 1.81; H23 2.20 -2.05 3.33; N24 1.76 -0.01 3.36; C25 1.27 -0.21 4.73; H26 2.09 -0.19 5.47; H27 0.56 0.59 4.98; H28 0.75 -1.18 4.81; C29 2.42 1.31 3.29; H30 1.68 2.09 3.46; H31 2.85 1.46 2.28; H32 3.23 1.40 4.04; Cl33 -0.69 2.12 2.32; Ni(s) -0.12 -1.88 0.26; Ni(s) -1.38 0.23 -0.03; Ni(s) 1.16 0.23 -0.08; Ni(s) -2.59 -1.95 0.13; Ni(s) 4.83 -1.94 0.28; Ni(s) -0.11 2.36 0.14"}}, "notes": ["Whatever has over nine atoms other than H is in a wider cell than the rest. Each energy is taken against its own cell's clean slab."], "run_times": ["a search for a fragment's poses with the learned potential PET-MAD (133 atoms): 1,905 s on 16 vCPUs (AMD EPYC).", "a search for a step's saddles with the learned potential PET-MAD, 2 runs (133 atoms): 1,449 to 3,854 s each on 16 vCPUs (AMD EPYC).", "rev-vdW-DF2 search for a saddle and its ends in our DFT code, with the learned potential PET-MAD choosing the steps, 2 runs (133 atoms): 5,837 to 6,397 s each on 16 vCPUs (Intel Xeon).", "rev-vdW-DF2 relaxation of a slab in our DFT code (100 atoms): 535 s on 16 vCPUs (Intel Xeon).", "rev-vdW-DF2 single point on a slab in our DFT code, with a search for lower electronic states, 3 runs (100 to 133 atoms): 254 to 577 s each on 16 vCPUs (AMD EPYC, Intel Xeon).", "r²SCAN+rVV10 single point on a slab in our DFT code, with a search for lower electronic states, 2 runs (100 to 133 atoms): 732 to 903 s each on 16 vCPUs (AMD EPYC, Intel Xeon).", "optB88-vdW single point on a slab in our DFT code, with a search for lower electronic states, 2 runs (100 to 133 atoms): 268 to 526 s each on 16 vCPUs (AMD EPYC, Intel Xeon).", "RPBE single point on a slab in our DFT code, with a search for lower electronic states, 2 runs (100 to 133 atoms): 330 to 389 s each on 16 vCPUs (AMD EPYC, Intel Xeon).", "searches for saddles and their ends with a learned potential, and not DFT (133 atoms): 30 s on one shared H100.", "rev-vdW-DF2 force constants of an adsorbate by finite differences in our DFT code, 6 runs (133 atoms): 1,599 to 4,913 s each on 16 vCPUs (AMD EPYC, Intel Xeon)."]}